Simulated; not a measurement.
{"material": "amorphous Hf₀.₈Sc₀.₂O₁.₃₈N₀.₃₅ on GaN", "family": "amorphous insulators on GaN and silicon carbide", "design": {"channel": "GaN", "host": "Hf", "guest": "Sc", "share": 0.2, "nitrogen": 0.2}, "what": "one periodic stack of partly crystallised Hf₀.₈Sc₀.₂O₁.₃₈N₀.₃₅ and GaN(0001), with two interfaces", "formula": "Ga120Hf32Sc8H18N136O61", "method": "Quenched from the melt with the learned potential PET-MAD, and partly relaxed in r²SCAN with the channel's inner planes held. The barriers use this stack's line-up, HSE06 edges for the channel, and dielectric-dependent PBE0 edges for the vibrating glass. The channel is two mirrored halves, whose backs are capped with hydrogen and face each other across a gap.", "check_against_measurements": {"summary": "Barriers for holes were compared with 18 photoemission values from three groups, mostly of simple oxides on GaN. A change of insulator within one group's values was 0.63 eV off, against 1.03 eV for predicting no change, but among the metal oxides alone it was hardly better than predicting no change. Barriers for electrons failed the same check (1.6 eV off, no better than no change), and oxynitrides, the interface's own dipole and the other properties are unchecked.", "properties": {"barrier for holes": {"bar": "missed, with an error in a change of 0.63 eV, where 0.5 was allowed and predicting no change gives 1.03", "least_change_taken_as_resolved": "0.65 eV"}}, "failed": {"barrier for electrons": "an error in a change of 1.63 eV, against a bar of 0.50 and 1.60 for predicting no change"}}, "known_limit": "Against 12 measured cases on GaN and SiC, ten of this method's conduction edges were within about 0.8 eV, as often high as low. MgO's was about 3 eV too low, and that of an oxide of Al and Ti 1.5 eV too high. So a change in the barrier for electrons between insulators was no better than predicting none.", "caveats": ["By our own rule, a cell is partly crystallised if its cations' strongest Bragg peak is over half a perfect crystal's. Glassy ones have 0.15 to 0.4 of it, and some lie between.", "The hybrid's gaps of these glasses can miss those of real films by about 2 eV either way. Silica's is 9.9 eV against a measured 8.9 (Afanas'ev and Stesmans, 2000), and MgO's barriers on GaN are 2.3 eV for holes and 0.1 for electrons, against a measured 1.2 and 2.8 (Supardan and colleagues, 2019)."], "against_photoemission": "This very pair wasn't compared. In the check's HfO₂ on GaN, the barrier for holes is 0.31 eV above the median of 2 series of measurements (whose values span 1.3 eV). Nitrogen moves the valence edge, and this design may miss by another amount.", "quench_ps": 13.8, "partly_crystallised": true, "strongest_bragg_peak_of_the_cations": 0.559, "barriers_ev": {"electrons": 0.897, "holes": 0.577}, "r2scan_gap_at_one_k_point_ev": 2.317, "largest_force_left_ev_angstrom": 0.123, "structure_from_learned_potential": {"lattice_angstrom": [[9.567, 5.524, 0.0], [-9.567, 5.524, 0.0], [0.0, 0.0, 44.32]], "sites_fractional": [["Ga", 0.0101, 0.5072, 0.6317], ["Ga", 0.1753, 0.8362, 0.6308], ["Ga", 0.0106, 0.0054, 0.6321], ["Ga", 0.1735, 0.3395, 0.6309], ["Ga", 0.342, 0.6723, 0.6311], ["Ga", 0.3447, 0.1733, 0.6322], ["Ga", 0.5048, 0.5054, 0.6329], ["Ga", 0.6735, 0.8412, 0.6332], ["Ga", 0.5109, 0.0089, 0.635], ["Ga", 0.6817, 0.3454, 0.6353], ["Ga", 0.8435, 0.6763, 0.6341], ["Ga", 0.8402, 0.1734, 0.6347], ["N", 0.1753, 0.6709, 0.617], ["N", 0.3427, 0.0056, 0.6187], ["N", 0.1764, 0.1723, 0.6182], ["N", 0.3403, 0.5055, 0.6174], ["N", 0.5083, 0.8419, 0.6186], ["N", 0.5113, 0.3413, 0.6192], ["N", 0.6747, 0.6737, 0.6193], ["N", 0.8427, 0.0072, 0.6197], ["N", 0.6749, 0.1742, 0.6191], ["N", 0.8432, 0.511, 0.6189], ["N", 0.008, 0.8381, 0.6181], ["N", 0.0048, 0.3358, 0.6182], ["Ga", 0.1674, 0.6668, 0.5737], ["Ga", 0.3353, 0.001, 0.5746], ["Ga", 0.1681, 0.1672, 0.5742], ["Ga", 0.3345, 0.5008, 0.5738], ["Ga", 0.5013, 0.8351, 0.5746], ["Ga", 0.5021, 0.3347, 0.5749], ["Ga", 0.6679, 0.6677, 0.575], ["Ga", 0.8346, 0.0014, 0.575], ["Ga", 0.6676, 0.1677, 0.5752], ["Ga", 0.8339, 0.5012, 0.5749], ["Ga", 0.0003, 0.8332, 0.5742], ["Ga", 0.9997, 0.3328, 0.5744], ["N", 0.0, 0.5, 0.56], ["N", 0.1667, 0.8333, 0.56], ["N", 0.0, 0.0, 0.56], ["N", 0.1667, 0.3333, 0.56], ["N", 0.3333, 0.6667, 0.56], ["N", 0.3333, 0.1667, 0.56], ["N", 0.5, 0.5, 0.56], ["N", 0.6667, 0.8333, 0.56], ["N", 0.5, 0.0, 0.56], ["N", 0.6667, 0.3333, 0.56], ["N", 0.8333, 0.6667, 0.56], ["N", 0.8333, 0.1667, 0.56], ["Ga", 0.0, 0.5, 0.5159], ["Ga", 0.1667, 0.8333, 0.5159], ["Ga", 0.0, 0.0, 0.5159], ["Ga", 0.1667, 0.3333, 0.5159], ["Ga", 0.3333, 0.6667, 0.5159], ["Ga", 0.3333, 0.1667, 0.5159], ["Ga", 0.5, 0.5, 0.5159], ["Ga", 0.6667, 0.8333, 0.5159], ["Ga", 0.5, 0.0, 0.5159], ["Ga", 0.6667, 0.3333, 0.5159], ["Ga", 0.8333, 0.6667, 0.5159], ["Ga", 0.8333, 0.1667, 0.5159], ["N", 0.1667, 0.6667, 0.5014], ["N", 0.3333, 1.0, 0.5014], ["N", 0.1667, 0.1667, 0.5014], ["N", 0.3333, 0.5, 0.5014], ["N", 0.5, 0.8333, 0.5014], ["N", 0.5, 0.3333, 0.5014], ["N", 0.6667, 0.6667, 0.5014], ["N", 0.8333, 1.0, 0.5014], ["N", 0.6667, 0.1667, 0.5014], ["N", 0.8333, 0.5, 0.5014], ["N", 0.0, 0.8333, 0.5014], ["N", 1.0, 0.3333, 0.5014], ["Ga", 0.1667, 0.6667, 0.4573], ["Ga", 0.3333, 1.0, 0.4573], ["Ga", 0.1667, 0.1667, 0.4573], ["Ga", 0.3333, 0.5, 0.4573], ["Ga", 0.5, 0.8333, 0.4573], ["Ga", 0.5, 0.3333, 0.4573], ["Ga", 0.6667, 0.6667, 0.4573], ["Ga", 0.8333, 1.0, 0.4573], ["Ga", 0.6667, 0.1667, 0.4573], ["Ga", 0.8333, 0.5, 0.4573], ["Ga", 0.0, 0.8333, 0.4573], ["Ga", 1.0, 0.3333, 0.4573], ["N", 0.0, 0.5, 0.4428], ["N", 0.1667, 0.8333, 0.4428], ["N", 0.0, 0.0, 0.4428], ["N", 0.1667, 0.3333, 0.4428], ["N", 0.3333, 0.6667, 0.4428], ["N", 0.3333, 0.1667, 0.4428], ["N", 0.5, 0.5, 0.4428], ["N", 0.6667, 0.8333, 0.4428], ["N", 0.5, 0.0, 0.4428], ["N", 0.6667, 0.3333, 0.4428], ["N", 0.8333, 0.6667, 0.4428], ["N", 0.8333, 0.1667, 0.4428], ["Ga", 0.0, 0.5, 0.3987], ["Ga", 0.1667, 0.8333, 0.3987], ["Ga", 0.0, 0.0, 0.3987], ["Ga", 0.1667, 0.3333, 0.3987], ["Ga", 0.3333, 0.6667, 0.3987], ["Ga", 0.3333, 0.1667, 0.3987], ["Ga", 0.5, 0.5, 0.3987], ["Ga", 0.6667, 0.8333, 0.3987], ["Ga", 0.5, 0.0, 0.3987], ["Ga", 0.6667, 0.3333, 0.3987], ["Ga", 0.8333, 0.6667, 0.3987], ["Ga", 0.8333, 0.1667, 0.3987], ["N", 0.1667, 0.6667, 0.3842], ["N", 0.3333, 1.0, 0.3842], ["N", 0.1667, 0.1667, 0.3842], ["N", 0.3333, 0.5, 0.3842], ["N", 0.5, 0.8333, 0.3842], ["N", 0.5, 0.3333, 0.3842], ["N", 0.6667, 0.6667, 0.3842], ["N", 0.8333, 1.0, 0.3842], ["N", 0.6667, 0.1667, 0.3842], ["N", 0.8333, 0.5, 0.3842], ["N", 0.0, 0.8333, 0.3842], ["N", 1.0, 0.3333, 0.3842], ["H", 0.3333, 1.0, 0.3612], ["H", 0.1667, 0.1667, 0.3612], ["H", 0.3333, 0.5, 0.3612], ["H", 0.5, 0.8333, 0.3612], ["H", 0.6667, 0.6667, 0.3612], ["H", 0.6667, 0.1667, 0.3612], ["H", 0.8333, 0.5, 0.3612], ["H", 0.0, 0.8333, 0.3612], ["H", 1.0, 0.3333, 0.3612], ["Ga", 0.9996, 0.5004, 0.0008], ["Ga", 0.1664, 0.8303, 0.0006], ["Ga", 0.0012, 0.9985, 0.0004], ["Ga", 0.165, 0.3276, 0.9999], ["Ga", 0.3313, 0.6661, 0.999], ["Ga", 0.3338, 0.1661, 0.9991], ["Ga", 0.5007, 0.4984, 0.0012], ["Ga", 0.6628, 0.8292, 0.9988], ["Ga", 0.5004, 0.0002, 0.0007], ["Ga", 0.6672, 0.3336, 0.0011], ["Ga", 0.8309, 0.665, 0.0005], ["Ga", 0.8314, 0.1645, 0.0021], ["N", 0.1667, 0.6648, 0.0148], ["N", 0.3327, 0.9986, 0.0138], ["N", 0.1657, 0.164, 0.0149], ["N", 0.3308, 0.4982, 0.0127], ["N", 0.498, 0.8311, 0.0143], ["N", 0.4985, 0.3321, 0.0156], ["N", 0.6644, 0.6664, 0.0153], ["N", 0.832, 0.9965, 0.0137], ["N", 0.6663, 0.1644, 0.0156], ["N", 0.835, 0.5009, 0.0149], ["N", 0.0009, 0.8329, 0.0147], ["N", 0.9996, 0.3319, 0.0143], ["Ga", 0.1671, 0.6667, 0.0587], ["Ga", 0.3333, 0.0001, 0.0583], ["Ga", 0.1668, 0.1662, 0.0586], ["Ga", 0.3331, 0.5, 0.0581], ["Ga", 0.4999, 0.8329, 0.0583], ["Ga", 0.4996, 0.3331, 0.0589], ["Ga", 0.6666, 0.667, 0.0588], ["Ga", 0.833, 0.9988, 0.0584], ["Ga", 0.6664, 0.1663, 0.0592], ["Ga", 0.8336, 0.5003, 0.0588], ["Ga", 0.0002, 0.8333, 0.0586], ["Ga", 0.0003, 0.3334, 0.0587], ["N", 0.0, 0.5, 0.073], ["N", 0.1667, 0.8333, 0.073], ["N", 0.0, 0.0, 0.073], ["N", 0.1667, 0.3333, 0.073], ["N", 0.3333, 0.6667, 0.073], ["N", 0.3333, 0.1667, 0.073], ["N", 0.5, 0.5, 0.073], ["N", 0.6667, 0.8333, 0.073], ["N", 0.5, 0.0, 0.073], ["N", 0.6667, 0.3333, 0.073], ["N", 0.8333, 0.6667, 0.073], ["N", 0.8333, 0.1667, 0.073], ["Ga", 0.0, 0.5, 0.1172], ["Ga", 0.1667, 0.8333, 0.1172], ["Ga", 0.0, 0.0, 0.1172], ["Ga", 0.1667, 0.3333, 0.1172], ["Ga", 0.3333, 0.6667, 0.1172], ["Ga", 0.3333, 0.1667, 0.1172], ["Ga", 0.5, 0.5, 0.1172], ["Ga", 0.6667, 0.8333, 0.1172], ["Ga", 0.5, 0.0, 0.1172], ["Ga", 0.6667, 0.3333, 0.1172], ["Ga", 0.8333, 0.6667, 0.1172], ["Ga", 0.8333, 0.1667, 0.1172], ["N", 0.1667, 0.6667, 0.1316], ["N", 0.3333, 1.0, 0.1316], ["N", 0.1667, 0.1667, 0.1316], ["N", 0.3333, 0.5, 0.1316], ["N", 0.5, 0.8333, 0.1316], ["N", 0.5, 0.3333, 0.1316], ["N", 0.6667, 0.6667, 0.1316], ["N", 0.8333, 1.0, 0.1316], ["N", 0.6667, 0.1667, 0.1316], ["N", 0.8333, 0.5, 0.1316], ["N", 0.0, 0.8333, 0.1316], ["N", 1.0, 0.3333, 0.1316], ["Ga", 0.1667, 0.6667, 0.1758], ["Ga", 0.3333, 1.0, 0.1758], ["Ga", 0.1667, 0.1667, 0.1758], ["Ga", 0.3333, 0.5, 0.1758], ["Ga", 0.5, 0.8333, 0.1758], ["Ga", 0.5, 0.3333, 0.1758], ["Ga", 0.6667, 0.6667, 0.1758], ["Ga", 0.8333, 1.0, 0.1758], ["Ga", 0.6667, 0.1667, 0.1758], ["Ga", 0.8333, 0.5, 0.1758], ["Ga", 0.0, 0.8333, 0.1758], ["Ga", 1.0, 0.3333, 0.1758], ["N", 0.0, 0.5, 0.1902], ["N", 0.1667, 0.8333, 0.1902], ["N", 0.0, 0.0, 0.1902], ["N", 0.1667, 0.3333, 0.1902], ["N", 0.3333, 0.6667, 0.1902], ["N", 0.3333, 0.1667, 0.1902], ["N", 0.5, 0.5, 0.1902], ["N", 0.6667, 0.8333, 0.1902], ["N", 0.5, 0.0, 0.1902], ["N", 0.6667, 0.3333, 0.1902], ["N", 0.8333, 0.6667, 0.1902], ["N", 0.8333, 0.1667, 0.1902], ["Ga", 0.0, 0.5, 0.2344], ["Ga", 0.1667, 0.8333, 0.2344], ["Ga", 0.0, 0.0, 0.2344], ["Ga", 0.1667, 0.3333, 0.2344], ["Ga", 0.3333, 0.6667, 0.2344], ["Ga", 0.3333, 0.1667, 0.2344], ["Ga", 0.5, 0.5, 0.2344], ["Ga", 0.6667, 0.8333, 0.2344], ["Ga", 0.5, 0.0, 0.2344], ["Ga", 0.6667, 0.3333, 0.2344], ["Ga", 0.8333, 0.6667, 0.2344], ["Ga", 0.8333, 0.1667, 0.2344], ["N", 0.1667, 0.6667, 0.2488], ["N", 0.3333, 1.0, 0.2488], ["N", 0.1667, 0.1667, 0.2488], ["N", 0.3333, 0.5, 0.2488], ["N", 0.5, 0.8333, 0.2488], ["N", 0.5, 0.3333, 0.2488], ["N", 0.6667, 0.6667, 0.2488], ["N", 0.8333, 1.0, 0.2488], ["N", 0.6667, 0.1667, 0.2488], ["N", 0.8333, 0.5, 0.2488], ["N", 0.0, 0.8333, 0.2488], ["N", 1.0, 0.3333, 0.2488], ["H", 0.3333, 1.0, 0.2719], ["H", 0.1667, 0.1667, 0.2719], ["H", 0.3333, 0.5, 0.2719], ["H", 0.5, 0.8333, 0.2719], ["H", 0.6667, 0.6667, 0.2719], ["H", 0.6667, 0.1667, 0.2719], ["H", 0.8333, 0.5, 0.2719], ["H", 0.0, 0.8333, 0.2719], ["H", 1.0, 0.3333, 0.2719], ["N", 0.5168, 0.0143, 0.6787], ["Hf", 0.0547, 0.8663, 0.7003], ["N", 0.6391, 0.9779, 0.8993], ["O", 0.8485, 0.7348, 0.7915], ["O", 0.8137, 0.1964, 0.8454], ["O", 0.2925, 0.3132, 0.7896], ["O", 0.0736, 0.386, 0.7228], ["O", 0.6875, 0.195, 0.7273], ["N", 0.7065, 0.3514, 0.6777], ["O", 0.5178, 0.8904, 0.7304], ["O", 0.2481, 0.6568, 0.726], ["N", 0.1512, 0.4581, 0.9022], ["O", 0.4375, 0.0491, 0.7865], ["Hf", 0.9997, 0.3383, 0.9345], ["O", 0.2134, 0.7981, 0.8392], ["Hf", 0.0031, 0.3094, 0.8677], ["O", 0.9972, 0.6677, 0.9057], ["O", 0.6806, 0.8512, 0.6755], ["Hf", 0.3773, 0.8741, 0.8106], ["O", 0.0517, 0.0115, 0.6734], ["O", 0.201, 0.3757, 0.845], ["Sc", 0.1638, 0.6591, 0.9292], ["O", 0.6729, 0.5062, 0.9055], ["O", 0.3276, 0.686, 0.9565], ["Hf", 0.7058, 0.0059, 0.7059], ["Hf", 0.8143, 0.3926, 0.8188], ["Hf", 0.2758, 0.5055, 0.7028], ["O", 0.8388, 0.597, 0.8411], ["O", 0.929, 0.7757, 0.7364], ["N", 0.8406, 0.3106, 0.9027], ["O", 0.5356, 0.2036, 0.9043], ["Hf", 0.9962, 0.8143, 0.9358], ["Hf", 0.3366, 0.521, 0.8086], ["O", 0.4681, 0.6022, 0.7282], ["Hf", 0.6079, 0.2132, 0.7673], ["O", 0.8338, 0.1639, 0.9583], ["O", 0.1304, 0.9887, 0.9045], ["Sc", 0.4709, 0.4274, 0.7531], ["O", 0.8792, 0.0907, 0.7333], ["Hf", 0.349, 0.8356, 0.6989], ["N", 0.3643, 0.71, 0.7876], ["Hf", 0.3347, 0.4892, 0.8826], ["O", 0.9406, 0.5184, 0.7363], ["Hf", 0.4909, 0.8412, 0.9329], ["O", 0.9701, 0.573, 0.7935], ["N", 0.1067, 0.0518, 0.7339], ["Sc", 0.8041, 0.0686, 0.8104], ["Hf", 0.6668, 0.6608, 0.9335], ["N", 0.3286, 0.1832, 0.9573], ["Hf", 0.4626, 0.2843, 0.8663], ["O", 0.5005, 0.4707, 0.8476], ["Hf", 0.158, 0.1644, 0.8174], ["O", 0.2847, 0.3467, 0.7283], ["O", 0.0036, 0.9984, 0.9567], ["Hf", 0.5773, 0.8161, 0.8655], ["O", 0.3097, 0.8275, 0.9039], ["O", 0.0225, 0.4966, 0.6724], ["O", 0.6614, 0.5298, 0.73], ["O", 0.2732, 0.1476, 0.8495], ["Hf", 0.5369, 0.1981, 0.6964], ["O", 0.4987, 0.6741, 0.9031], ["O", 0.7212, 0.8265, 0.73], ["O", 0.3627, 0.1832, 0.6751], ["Hf", 0.8302, 0.4859, 0.8844], ["Hf", 0.1864, 0.176, 0.9295], ["O", 0.1194, 0.982, 0.7974], ["Hf", 0.9312, 0.9452, 0.8715], ["O", 0.4547, 0.2203, 0.7398], ["O", 0.5168, 0.0002, 0.9585], ["O", 0.1959, 0.344, 0.6723], ["O", 0.4294, 0.0528, 0.8578], ["Hf", 0.1392, 0.6031, 0.7639], ["N", 0.6508, 0.8278, 0.9553], ["Sc", 0.8267, 0.9961, 0.9354], ["O", 0.3434, 0.6758, 0.6732], ["Hf", 0.5087, 0.3313, 0.9367], ["O", 0.1377, 0.2968, 0.9577], ["O", 0.1767, 0.8206, 0.6726], ["N", 0.7429, 0.8105, 0.8487], ["O", 0.2446, 0.9112, 0.7234], ["Sc", 0.6688, 0.1798, 0.9361], ["Hf", 0.8227, 0.5798, 0.758], ["Sc", 0.2038, 0.1889, 0.6955], ["O", 0.8373, 0.1758, 0.6775], ["O", 0.7176, 0.9053, 0.7833], ["Hf", 0.6785, 0.6232, 0.8236], ["O", 0.8537, 0.7143, 0.6769], ["Hf", 0.5435, 0.7571, 0.7609], ["O", 0.7668, 0.218, 0.7916], ["Sc", 0.0942, 0.2646, 0.7524], ["O", 0.1447, 0.8023, 0.9585], ["N", 0.3543, 0.3267, 0.9017], ["Sc", 0.2531, 0.0183, 0.7592], ["Hf", 0.6358, 0.1332, 0.8693], ["O", 0.573, 0.9527, 0.8345], ["O", 0.1519, 0.4454, 0.7827], ["O", 0.5043, 0.5317, 0.6741], ["Hf", 0.0328, 0.7707, 0.8135], ["O", 0.1864, 0.8043, 0.7808], ["N", 0.6579, 0.32, 0.9599], ["Hf", 0.8874, 0.3676, 0.7001], ["O", 0.9709, 0.462, 0.8519], ["O", 0.0422, 0.8719, 0.8535], ["Hf", 0.9041, 0.9425, 0.7557], ["O", 0.9832, 0.145, 0.9045], ["O", 0.5178, 0.5039, 0.9585], ["Hf", 0.6665, 0.6687, 0.6976], ["O", 0.0245, 0.498, 0.9586], ["N", 0.8265, 0.6854, 0.9589], ["O", 0.9849, 0.1133, 0.8451], ["N", 0.6678, 0.3299, 0.8534], ["O", 0.9871, 0.1221, 0.7872], ["N", 0.5318, 0.588, 0.7886], ["Hf", 0.242, 0.9259, 0.8751], ["O", 0.4006, 0.6494, 0.8477], ["O", 0.8364, 0.8392, 0.9098], ["N", 0.6783, 0.4089, 0.785]]}, "structure_after_r2scan": {"lattice_angstrom": [[9.567, 5.524, 0.0], [-9.567, 5.524, 0.0], [0.0, 0.0, 44.32]], "sites_fractional": [["Ga", 0.0051, 0.5037, 0.632], ["Ga", 0.1701, 0.8333, 0.631], ["Ga", 0.0069, 0.0032, 0.6321], ["Ga", 0.1701, 0.3373, 0.631], ["Ga", 0.3376, 0.6693, 0.6316], ["Ga", 0.3401, 0.1708, 0.632], ["Ga", 0.5019, 0.5032, 0.6325], ["Ga", 0.6696, 0.8383, 0.6332], ["Ga", 0.5057, 0.0054, 0.6351], ["Ga", 0.6762, 0.3414, 0.6352], ["Ga", 0.8387, 0.6734, 0.634], ["Ga", 0.8353, 0.1702, 0.6349], ["N", 0.1711, 0.6681, 0.6173], ["N", 0.3378, 0.0026, 0.6187], ["N", 0.1727, 0.1705, 0.6181], ["N", 0.3368, 0.5036, 0.6175], ["N", 0.504, 0.8385, 0.6188], ["N", 0.5068, 0.3384, 0.6189], ["N", 0.6715, 0.672, 0.619], ["N", 0.839, 0.0047, 0.6198], ["N", 0.6707, 0.1707, 0.619], ["N", 0.839, 0.508, 0.619], ["N", 0.0038, 0.8359, 0.6181], ["N", 0.0009, 0.3331, 0.6184], ["Ga", 0.1671, 0.6664, 0.5739], ["Ga", 0.3348, 0.0006, 0.5746], ["Ga", 0.1678, 0.1671, 0.5742], ["Ga", 0.3341, 0.5007, 0.574], ["Ga", 0.5008, 0.8348, 0.5748], ["Ga", 0.5017, 0.3343, 0.5749], ["Ga", 0.6677, 0.6676, 0.5749], ["Ga", 0.834, 0.0013, 0.5751], ["Ga", 0.6672, 0.1672, 0.5753], ["Ga", 0.8335, 0.501, 0.575], ["Ga", 0.9999, 0.833, 0.5743], ["Ga", 0.9993, 0.3326, 0.5745], ["N", 0.0, 0.5, 0.56], ["N", 0.1667, 0.8333, 0.56], ["N", 0.0, 0.0, 0.56], ["N", 0.1667, 0.3333, 0.56], ["N", 0.3333, 0.6667, 0.56], ["N", 0.3333, 0.1667, 0.56], ["N", 0.5, 0.5, 0.56], ["N", 0.6667, 0.8333, 0.56], ["N", 0.5, 0.0, 0.56], ["N", 0.6667, 0.3333, 0.56], ["N", 0.8333, 0.6667, 0.56], ["N", 0.8333, 0.1667, 0.56], ["Ga", 0.0, 0.5, 0.5159], ["Ga", 0.1667, 0.8333, 0.5159], ["Ga", 0.0, 0.0, 0.5159], ["Ga", 0.1667, 0.3333, 0.5159], ["Ga", 0.3333, 0.6667, 0.5159], ["Ga", 0.3333, 0.1667, 0.5159], ["Ga", 0.5, 0.5, 0.5159], ["Ga", 0.6667, 0.8333, 0.5159], ["Ga", 0.5, 0.0, 0.5159], ["Ga", 0.6667, 0.3333, 0.5159], ["Ga", 0.8333, 0.6667, 0.5159], ["Ga", 0.8333, 0.1667, 0.5159], ["N", 0.1667, 0.6667, 0.5014], ["N", 0.3333, 1.0, 0.5014], ["N", 0.1667, 0.1667, 0.5014], ["N", 0.3333, 0.5, 0.5014], ["N", 0.5, 0.8333, 0.5014], ["N", 0.5, 0.3333, 0.5014], ["N", 0.6667, 0.6667, 0.5014], ["N", 0.8333, 1.0, 0.5014], ["N", 0.6667, 0.1667, 0.5014], ["N", 0.8333, 0.5, 0.5014], ["N", 0.0, 0.8333, 0.5014], ["N", 1.0, 0.3333, 0.5014], ["Ga", 0.1667, 0.6667, 0.4573], ["Ga", 0.3333, 1.0, 0.4573], ["Ga", 0.1667, 0.1667, 0.4573], ["Ga", 0.3333, 0.5, 0.4573], ["Ga", 0.5, 0.8333, 0.4573], ["Ga", 0.5, 0.3333, 0.4573], ["Ga", 0.6667, 0.6667, 0.4573], ["Ga", 0.8333, 1.0, 0.4573], ["Ga", 0.6667, 0.1667, 0.4573], ["Ga", 0.8333, 0.5, 0.4573], ["Ga", 0.0, 0.8333, 0.4573], ["Ga", 1.0, 0.3333, 0.4573], ["N", 0.0, 0.5, 0.4428], ["N", 0.1667, 0.8333, 0.4428], ["N", 0.0, 0.0, 0.4428], ["N", 0.1667, 0.3333, 0.4428], ["N", 0.3333, 0.6667, 0.4428], ["N", 0.3333, 0.1667, 0.4428], ["N", 0.5, 0.5, 0.4428], ["N", 0.6667, 0.8333, 0.4428], ["N", 0.5, 0.0, 0.4428], ["N", 0.6667, 0.3333, 0.4428], ["N", 0.8333, 0.6667, 0.4428], ["N", 0.8333, 0.1667, 0.4428], ["Ga", 0.0, 0.5, 0.3987], ["Ga", 0.1667, 0.8333, 0.3987], ["Ga", 0.0, 0.0, 0.3987], ["Ga", 0.1667, 0.3333, 0.3987], ["Ga", 0.3333, 0.6667, 0.3987], ["Ga", 0.3333, 0.1667, 0.3987], ["Ga", 0.5, 0.5, 0.3987], ["Ga", 0.6667, 0.8333, 0.3987], ["Ga", 0.5, 0.0, 0.3987], ["Ga", 0.6667, 0.3333, 0.3987], ["Ga", 0.8333, 0.6667, 0.3987], ["Ga", 0.8333, 0.1667, 0.3987], ["N", 0.1667, 0.6667, 0.3842], ["N", 0.3333, 1.0, 0.3842], ["N", 0.1667, 0.1667, 0.3842], ["N", 0.3333, 0.5, 0.3842], ["N", 0.5, 0.8333, 0.3842], ["N", 0.5, 0.3333, 0.3842], ["N", 0.6667, 0.6667, 0.3842], ["N", 0.8333, 1.0, 0.3842], ["N", 0.6667, 0.1667, 0.3842], ["N", 0.8333, 0.5, 0.3842], ["N", 0.0, 0.8333, 0.3842], ["N", 1.0, 0.3333, 0.3842], ["H", 0.3333, 1.0, 0.3612], ["H", 0.1667, 0.1667, 0.3612], ["H", 0.3333, 0.5, 0.3612], ["H", 0.5, 0.8333, 0.3612], ["H", 0.6667, 0.6667, 0.3612], ["H", 0.6667, 0.1667, 0.3612], ["H", 0.8333, 0.5, 0.3612], ["H", 0.0, 0.8333, 0.3612], ["H", 1.0, 0.3333, 0.3612], ["Ga", 0.9968, 0.4984, 0.0008], ["Ga", 0.1629, 0.828, 0.0004], ["Ga", 0.9981, 0.9966, 0.0005], ["Ga", 0.1611, 0.3253, 0.9997], ["Ga", 0.3277, 0.6641, 0.999], ["Ga", 0.3299, 0.1642, 0.9989], ["Ga", 0.4973, 0.4966, 0.0011], ["Ga", 0.6586, 0.8267, 0.9986], ["Ga", 0.497, 0.9979, 0.0007], ["Ga", 0.6638, 0.3318, 0.0007], ["Ga", 0.8271, 0.6627, 0.0001], ["Ga", 0.8282, 0.1626, 0.002], ["N", 0.1637, 0.6631, 0.0149], ["N", 0.3295, 0.9966, 0.0137], ["N", 0.1625, 0.1625, 0.0149], ["N", 0.3273, 0.4962, 0.0127], ["N", 0.4944, 0.8291, 0.0143], ["N", 0.4952, 0.3303, 0.0154], ["N", 0.6611, 0.6644, 0.0152], ["N", 0.8289, 0.9946, 0.0137], ["N", 0.6633, 0.1629, 0.0154], ["N", 0.8322, 0.499, 0.0148], ["N", 0.9977, 0.8308, 0.0146], ["N", 0.9966, 0.3301, 0.0143], ["Ga", 0.1667, 0.6665, 0.0587], ["Ga", 0.3329, 0.0, 0.0582], ["Ga", 0.1666, 0.1662, 0.0586], ["Ga", 0.3327, 0.4998, 0.0579], ["Ga", 0.4996, 0.8328, 0.0583], ["Ga", 0.4993, 0.3329, 0.0587], ["Ga", 0.6662, 0.6668, 0.0587], ["Ga", 0.8326, 0.9986, 0.0583], ["Ga", 0.666, 0.1663, 0.059], ["Ga", 0.8333, 0.5002, 0.0586], ["Ga", 0.9998, 0.8331, 0.0585], ["Ga", 0.0, 0.3333, 0.0586], ["N", 0.0, 0.5, 0.073], ["N", 0.1667, 0.8333, 0.073], ["N", 0.0, 0.0, 0.073], ["N", 0.1667, 0.3333, 0.073], ["N", 0.3333, 0.6667, 0.073], ["N", 0.3333, 0.1667, 0.073], ["N", 0.5, 0.5, 0.073], ["N", 0.6667, 0.8333, 0.073], ["N", 0.5, 0.0, 0.073], ["N", 0.6667, 0.3333, 0.073], ["N", 0.8333, 0.6667, 0.073], ["N", 0.8333, 0.1667, 0.073], ["Ga", 0.0, 0.5, 0.1172], ["Ga", 0.1667, 0.8333, 0.1172], ["Ga", 0.0, 0.0, 0.1172], ["Ga", 0.1667, 0.3333, 0.1172], ["Ga", 0.3333, 0.6667, 0.1172], ["Ga", 0.3333, 0.1667, 0.1172], ["Ga", 0.5, 0.5, 0.1172], ["Ga", 0.6667, 0.8333, 0.1172], ["Ga", 0.5, 0.0, 0.1172], ["Ga", 0.6667, 0.3333, 0.1172], ["Ga", 0.8333, 0.6667, 0.1172], ["Ga", 0.8333, 0.1667, 0.1172], ["N", 0.1667, 0.6667, 0.1316], ["N", 0.3333, 1.0, 0.1316], ["N", 0.1667, 0.1667, 0.1316], ["N", 0.3333, 0.5, 0.1316], ["N", 0.5, 0.8333, 0.1316], ["N", 0.5, 0.3333, 0.1316], ["N", 0.6667, 0.6667, 0.1316], ["N", 0.8333, 1.0, 0.1316], ["N", 0.6667, 0.1667, 0.1316], ["N", 0.8333, 0.5, 0.1316], ["N", 0.0, 0.8333, 0.1316], ["N", 1.0, 0.3333, 0.1316], ["Ga", 0.1667, 0.6667, 0.1758], ["Ga", 0.3333, 1.0, 0.1758], ["Ga", 0.1667, 0.1667, 0.1758], ["Ga", 0.3333, 0.5, 0.1758], ["Ga", 0.5, 0.8333, 0.1758], ["Ga", 0.5, 0.3333, 0.1758], ["Ga", 0.6667, 0.6667, 0.1758], ["Ga", 0.8333, 1.0, 0.1758], ["Ga", 0.6667, 0.1667, 0.1758], ["Ga", 0.8333, 0.5, 0.1758], ["Ga", 0.0, 0.8333, 0.1758], ["Ga", 1.0, 0.3333, 0.1758], ["N", 0.0, 0.5, 0.1902], ["N", 0.1667, 0.8333, 0.1902], ["N", 0.0, 0.0, 0.1902], ["N", 0.1667, 0.3333, 0.1902], ["N", 0.3333, 0.6667, 0.1902], ["N", 0.3333, 0.1667, 0.1902], ["N", 0.5, 0.5, 0.1902], ["N", 0.6667, 0.8333, 0.1902], ["N", 0.5, 0.0, 0.1902], ["N", 0.6667, 0.3333, 0.1902], ["N", 0.8333, 0.6667, 0.1902], ["N", 0.8333, 0.1667, 0.1902], ["Ga", 0.0, 0.5, 0.2344], ["Ga", 0.1667, 0.8333, 0.2344], ["Ga", 0.0, 0.0, 0.2344], ["Ga", 0.1667, 0.3333, 0.2344], ["Ga", 0.3333, 0.6667, 0.2344], ["Ga", 0.3333, 0.1667, 0.2344], ["Ga", 0.5, 0.5, 0.2344], ["Ga", 0.6667, 0.8333, 0.2344], ["Ga", 0.5, 0.0, 0.2344], ["Ga", 0.6667, 0.3333, 0.2344], ["Ga", 0.8333, 0.6667, 0.2344], ["Ga", 0.8333, 0.1667, 0.2344], ["N", 0.1667, 0.6667, 0.2488], ["N", 0.3333, 1.0, 0.2488], ["N", 0.1667, 0.1667, 0.2488], ["N", 0.3333, 0.5, 0.2488], ["N", 0.5, 0.8333, 0.2488], ["N", 0.5, 0.3333, 0.2488], ["N", 0.6667, 0.6667, 0.2488], ["N", 0.8333, 1.0, 0.2488], ["N", 0.6667, 0.1667, 0.2488], ["N", 0.8333, 0.5, 0.2488], ["N", 0.0, 0.8333, 0.2488], ["N", 1.0, 0.3333, 0.2488], ["H", 0.3333, 1.0, 0.2719], ["H", 0.1667, 0.1667, 0.2719], ["H", 0.3333, 0.5, 0.2719], ["H", 0.5, 0.8333, 0.2719], ["H", 0.6667, 0.6667, 0.2719], ["H", 0.6667, 0.1667, 0.2719], ["H", 0.8333, 0.5, 0.2719], ["H", 0.0, 0.8333, 0.2719], ["H", 1.0, 0.3333, 0.2719], ["N", 0.5048, 0.0071, 0.6787], ["Hf", 0.0429, 0.8616, 0.7007], ["N", 0.628, 0.9694, 0.899], ["O", 0.8323, 0.7265, 0.7915], ["O", 0.7996, 0.194, 0.8444], ["O", 0.2756, 0.3025, 0.7897], ["O", 0.057, 0.3718, 0.7222], ["O", 0.6736, 0.1902, 0.7276], ["N", 0.6939, 0.3439, 0.6775], ["O", 0.5021, 0.8835, 0.7305], ["O", 0.2297, 0.6478, 0.7264], ["N", 0.1387, 0.4514, 0.9022], ["O", 0.4228, 0.0408, 0.7864], ["Hf", 0.9902, 0.3322, 0.9346], ["O", 0.1994, 0.7926, 0.8393], ["Hf", 0.9872, 0.3005, 0.8678], ["O", 0.9882, 0.6614, 0.9057], ["O", 0.6717, 0.8462, 0.6755], ["Hf", 0.3608, 0.8651, 0.8105], ["O", 0.0462, 0.0086, 0.6733], ["O", 0.1836, 0.364, 0.8453], ["Sc", 0.1548, 0.6522, 0.929], ["O", 0.6591, 0.5004, 0.905], ["O", 0.3187, 0.6817, 0.9568], ["Hf", 0.6912, 0.9978, 0.706], ["Hf", 0.7999, 0.3827, 0.8192], ["Hf", 0.2599, 0.4986, 0.7036], ["O", 0.8254, 0.5892, 0.8412], ["O", 0.9132, 0.7682, 0.7361], ["N", 0.8287, 0.3013, 0.9023], ["O", 0.5292, 0.2011, 0.905], ["Hf", 0.9872, 0.8077, 0.9358], ["Hf", 0.3196, 0.5108, 0.8089], ["O", 0.4541, 0.5952, 0.7278], ["Hf", 0.5911, 0.2074, 0.7676], ["O", 0.8248, 0.1581, 0.9586], ["O", 0.1202, 0.9814, 0.905], ["Sc", 0.4565, 0.4204, 0.7535], ["O", 0.8626, 0.0819, 0.7337], ["Hf", 0.3336, 0.8281, 0.6995], ["N", 0.346, 0.6999, 0.7875], ["Hf", 0.3211, 0.4813, 0.8826], ["O", 0.926, 0.5095, 0.7367], ["Hf", 0.4813, 0.8361, 0.9329], ["O", 0.9546, 0.5649, 0.7938], ["N", 0.0918, 0.0479, 0.7343], ["Sc", 0.7857, 0.0601, 0.8101], ["Hf", 0.6564, 0.6549, 0.9332], ["N", 0.3194, 0.1774, 0.9571], ["Hf", 0.4473, 0.274, 0.8664], ["O", 0.4813, 0.4594, 0.8472], ["Hf", 0.14, 0.1573, 0.8179], ["O", 0.2709, 0.3408, 0.7286], ["O", 0.9949, 0.9919, 0.9572], ["Hf", 0.5597, 0.8058, 0.8653], ["O", 0.2992, 0.8199, 0.9037], ["O", 0.0093, 0.488, 0.6727], ["O", 0.6483, 0.5223, 0.7304], ["O", 0.2569, 0.1389, 0.8493], ["Hf", 0.5254, 0.1917, 0.6968], ["O", 0.4848, 0.6663, 0.9032], ["O", 0.7056, 0.8181, 0.7304], ["O", 0.3548, 0.1791, 0.6747], ["Hf", 0.8182, 0.4804, 0.8844], ["Hf", 0.1759, 0.1693, 0.9294], ["O", 0.1011, 0.9736, 0.7977], ["Hf", 0.912, 0.934, 0.8714], ["O", 0.4385, 0.213, 0.7398], ["O", 0.5095, 0.9953, 0.9586], ["O", 0.1903, 0.3404, 0.6723], ["O", 0.4156, 0.0492, 0.8596], ["Hf", 0.1255, 0.5968, 0.7651], ["N", 0.6418, 0.8229, 0.9554], ["Sc", 0.8194, 0.9904, 0.936], ["O", 0.3315, 0.6699, 0.6736], ["Hf", 0.4999, 0.327, 0.9368], ["O", 0.1261, 0.2887, 0.958], ["O", 0.1652, 0.8158, 0.6726], ["N", 0.7248, 0.7976, 0.849], ["O", 0.2292, 0.9045, 0.724], ["Sc", 0.6603, 0.1751, 0.9364], ["Hf", 0.8095, 0.5727, 0.7584], ["Sc", 0.197, 0.1853, 0.696], ["O", 0.8251, 0.168, 0.6776], ["O", 0.6991, 0.8967, 0.7834], ["Hf", 0.6615, 0.6098, 0.8234], ["O", 0.845, 0.7105, 0.6765], ["Hf", 0.5266, 0.7478, 0.7608], ["O", 0.7489, 0.2092, 0.791], ["Sc", 0.0776, 0.2518, 0.7521], ["O", 0.1346, 0.7962, 0.9587], ["N", 0.3418, 0.3184, 0.9017], ["Sc", 0.2372, 0.0119, 0.7599], ["Hf", 0.6239, 0.1272, 0.8697], ["O", 0.5564, 0.9449, 0.8347], ["O", 0.1355, 0.4358, 0.7828], ["O", 0.5038, 0.529, 0.6734], ["Hf", 0.0163, 0.7631, 0.8141], ["O", 0.1704, 0.7972, 0.7813], ["N", 0.6521, 0.319, 0.9596], ["Hf", 0.8745, 0.3599, 0.7006], ["O", 0.9577, 0.455, 0.8522], ["O", 0.0251, 0.8631, 0.8541], ["Hf", 0.8872, 0.9336, 0.7561], ["O", 0.972, 0.138, 0.9052], ["O", 0.509, 0.4993, 0.9586], ["Hf", 0.6591, 0.6632, 0.698], ["O", 0.0166, 0.4922, 0.9587], ["N", 0.8156, 0.6785, 0.9586], ["O", 0.9644, 0.1028, 0.8453], ["N", 0.654, 0.3234, 0.8535], ["O", 0.9693, 0.1133, 0.7875], ["N", 0.5138, 0.5787, 0.7885], ["Hf", 0.2272, 0.9171, 0.8755], ["O", 0.3829, 0.6396, 0.8477], ["O", 0.8262, 0.8317, 0.9103], ["N", 0.6611, 0.4034, 0.7858]]}, "definitions": "The barrier for holes is the channel's valence edge less the insulator's, and that for electrons is the insulator's conduction edge less the channel's. By our own rule, the glass's valence edge passes over one filled level for every 20 anions, which in oxides usually puts it 0.2 to 0.7 eV under the highest, and with nitrogen can put it further. Its conduction edge passes over up to as many empty levels that are spread over fewer than ten atoms.", "run_times": ["r²SCAN and HSE06 on the channel's crystal (4 atoms): 11 s on 16 vCPUs (Intel Xeon).", "melt, quench and vibrations of the glass with PET-MAD, 6 runs (109 atoms): 2,616 to 2,756 s each on 4 vCPUs (AMD EPYC).", "r²SCAN relaxation of the glass in the DFT code, 6 runs (109 atoms): 191 to 831 s each on 16 vCPUs (AMD EPYC, Intel Xeon).", "levels of the glass in the DFT code, once with HSE06 and twice with dielectric-dependent PBE0, 6 runs (109 atoms): 595 to 1,064 s each on 16 vCPUs (AMD EPYC, Intel Xeon).", "melt and quench of the insulator on the channel with PET-MAD, 10 runs (285 atoms): 974 to 1,470 s each on 16 vCPUs (AMD EPYC, Intel Xeon).", "r²SCAN relaxation of the stack in the DFT code, 10 runs (375 atoms): 334 to 789 s each on 16 vCPUs (AMD EPYC, Intel Xeon)."]}